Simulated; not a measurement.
{"reaction": "Cu(nacnac)(vtms) → Cu(nacnac) + SiMe3(vinyl)", "what": "Loss of vtms from (N,N'-dimethyl-2,4-pentanediiminato)(vinyltrimethylsilane)copper as a neutral molecule, in the gas", "ligands": {"nacnac": "N,N'-dimethyl-2,4-pentanediiminato", "vtms": "vinyltrimethylsilane"}, "about": "Each species is calculated as one uncharged molecule in vacuum, in its lowest form found, whatever its form in a real solid, liquid or vapour. Molecules are chosen to fill series, and some have never been made.", "series": ["Loss of L from Cu(nacnac)L as a neutral molecule, in the gas", "Loss of vtms from Cu(vtms)Z as a neutral molecule, in the gas"], "method": {"program": "The DFT code, in Gaussian basis sets, with all electrons and scalar relativity (X2C).", "structures": "Shapes, conformers and spins were searched with the learned potential OrbMol-v2. The lowest few of each spin were then relaxed in PBE0-D3(BJ), which also gave the harmonic vibrations. That used x2c-TZVPPall on C and H, and the energies' basis on other atoms.", "energies": "Single points on those structures, each with a search for lower electronic states, in x2c-TZVPPall (quadruple zeta from K on) with added diffuse functions, and with no counterpoise correction. Open shells are unrestricted, and so is a singlet where that lowers it. Each species has the spin that is lowest in ωB97M-V, which is the main method. ωB97M(2) is a double hybrid. Its second-order term can fail badly for a partly filled d shell, above all in the first row.", "CCSD(T)": "On restricted Hartree–Fock orbitals, in x2c-TZVPPall, plus MP2's change on going to x2c-QZVPPall with added diffuse functions. Hf to Hg instead have cc-pwCVTZ-PP and cc-pwCVQZ-PP, with core potentials. The valence is correlated, with any shells just under it, and the rest is frozen. It isn't extrapolated to a complete basis.", "thermal_terms": "An ideal gas at 1 bar, of rigid rotors with PBE0-D3(BJ)'s unscaled harmonic vibrations. The entropy of modes under about 100 cm⁻¹ is damped by Grimme's formula. Only one conformer counts, so entropies and free energies of floppy molecules are rough. All the methods share these terms, and the spin–orbit shift.", "charges_and_bond_orders": "Intrinsic charges and spin populations come from the DFT code's own form of intrinsic atomic orbitals, and bond orders are Wiberg–Mayer indices in similar orbitals.", "spin_orbit_coupling": "Only degenerate radicals' first-order lowering is counted, from their PBE0 orbitals, or for a free atom from the DFT code's built-in PBE atom."}, "check_against_measurements": "On 25 measured binding enthalpies of neutral ligands (mostly CO on transition metals, and amines and ethers on group 13), ωB97M-V is off by a mean of 13 kJ/mol (12%), and misses the marks that were set beforehand. Its changes between like molecules are 52% off, and 23 of the 27 clear ones have the right sign. The other methods' mean errors are PBE0-D3(BJ) 14% (a miss), r²SCAN-D4 17% (a miss), ωB97M(2) 27% (a miss), CCSD(T) 9.9% on 18. CCSD(T)'s leaves out 2 cases with a free Cu atom or opposed spins, withheld by a rule made after this check showed that such values can be far off.", "check_of_the_search": "Of 139 random reactions that were searched again, with 2.5 times the effort and other random starts, 0 of 263 species and 2 of 32 saddles came out over 4 kJ/mol lower. The largest fall in a barrier was 41 kJ/mol (13%). The reaction enthalpies moved by a mean of 0.1 kJ/mol (0.04%). That leaves out 1 whose repeat hadn't ended.", "products_less_reactants": {"enthalpy_at_298_K_kJ_per_mol": {"ωB97M-V": 134.8, "PBE0-D3(BJ)": 146.6, "r²SCAN-D4": 171.9, "ωB97M(2)": 156.0, "CCSD(T)": 150.8}, "agreement": "The 5 values agree on its sign. They span 37 kJ/mol, or 28% of ωB97M-V's.", "its_parts_kJ_per_mol": {"ωB97M-V electronic energy": 141.4, "spin–orbit shift": 0.0, "PBE0-D3(BJ) zero-point energy": -7.8, "heating to 298 K": 1.2}, "PBE0-D3(BJ)_entropy_at_298_K_J_per_mol_K": 194, "ωB97M-V_Gibbs_energy_at_1_bar_kJ_per_mol": {"298 K": 77, "500 K": 36, "700 K": -5}, "D3(BJ)_dispersion's_part_of_PBE0's_value_kJ_per_mol": 27.4}, "the_broken_bond_in_PBE0-D3(BJ)": {"ligand": "vtms", "binds": "by 2 of its 2 possible donor atoms", "distances_Å": {"Cu–C": [1.967, 1.985]}, "sum_of_those_bonds'_orders": 0.78, "ligand's_intrinsic_charge_e": -0.31, "ligand's_Bader_charge_e": -0.16, "electronic_energy_to_part_the_unrelaxed_fragments_kJ_per_mol": 215, "their_relaxation_afterwards_kJ_per_mol": {"the rest": -34, "the ligand": -28}}, "ceilings_on_the_rate": {"method": "A rough ceiling, as no path was searched: the equilibrium constant, times the rate at which the two products would rejoin if every collision of hard spheres 5 Å across did so, and at most kT/h. A barrier to rejoining, a change of spin or the need to line up makes the real rate lower, perhaps by powers of ten. It's the forward rate alone, in the high-pressure limit, so a small molecule at a reactor's pressure can be far slower, and a surface far faster. The rates aren't checked against measurements, and an error of 10 kJ/mol changes one 8-fold at 300 °C. The methods share their entropies, whose error can be tenfold too, and isn't in the spread.", "200 °C": {"log10_of_the_rate_per_s": {"ωB97M-V": 5.1, "PBE0-D3(BJ)": 3.8, "r²SCAN-D4": 1.0, "ωB97M(2)": 2.8, "CCSD(T)": 3.3}, "spread_across_methods_in_powers_of_ten": 4.1, "in_ωB97M-V": {"set_by": "the products' parting", "ΔH_kJ_per_mol": 133, "log10_of_the_prefactor_of_exp(−ΔH/RT)_per_s": 19.8}}, "300 °C": {"log10_of_the_rate_per_s": {"ωB97M-V": 7.7, "PBE0-D3(BJ)": 6.6, "r²SCAN-D4": 4.3, "ωB97M(2)": 5.8, "CCSD(T)": 6.3}, "spread_across_methods_in_powers_of_ten": 3.4, "in_ωB97M-V": {"set_by": "the products' parting", "ΔH_kJ_per_mol": 131, "log10_of_the_prefactor_of_exp(−ΔH/RT)_per_s": 19.7}}, "400 °C": {"log10_of_the_rate_per_s": {"ωB97M-V": 9.5, "PBE0-D3(BJ)": 8.6, "r²SCAN-D4": 6.7, "ωB97M(2)": 7.9, "CCSD(T)": 8.3}, "spread_across_methods_in_powers_of_ten": 2.9, "in_ωB97M-V": {"set_by": "the products' parting", "ΔH_kJ_per_mol": 130, "log10_of_the_prefactor_of_exp(−ΔH/RT)_per_s": 19.6}}}, "species": [{"species": "Cu(nacnac)(vtms)", "name": "(N,N'-dimethyl-2,4-pentanediiminato)(vinyltrimethylsilane)copper", "formula": "C12H25CuN2Si", "spin": "singlet", "starts_relaxed": {"by the learned potential": 48, "by DFT, until clearly higher": 2}, "in_PBE0-D3(BJ)": {"bonds_to_the_centre": [{"ligand": "nacnac", "count": 1, "binds": "by 2 of its 2 possible donor atoms", "distances_Å": {"Cu–N": [1.917, 1.919]}, "sum_of_those_bonds'_orders": 0.59, "ligand's_intrinsic_charge_e": -0.62}, {"ligand": "vtms", "count": 1, "binds": "by 2 of its 2 possible donor atoms", "distances_Å": {"Cu–C": [1.967, 1.985]}, "sum_of_those_bonds'_orders": 0.78, "ligand's_intrinsic_charge_e": -0.31}], "angles_degrees": {"N–Cu–N": [100], "N–Cu–vtms": [128, 131]}, "centre's_charge_e": {"intrinsic": 0.93, "Bader": 0.71}, "dipole_moment_D": 0.16, "highest_filled_level_eV": -5.13, "orbital_gap_eV": 4.79, "zero_point_energy_kJ_per_mol": 918.7, "entropy_at_298_K_J_per_mol_K": 639, "strongest_harmonic_infrared_bands_[cm⁻¹,km/mol]": [[867, 200], [1424, 181], [1543, 343], [1585, 263], [1621, 261]], "atoms_Å": "Cu 0.000 0.000 0.000; C 3.210 0.441 2.733; C 1.858 0.195 2.121; N 1.730 0.203 0.807; C 2.923 0.404 0.013; C 0.809 -0.041 3.019; C -0.520 -0.391 2.751; C -1.372 -0.726 3.945; N -1.045 -0.457 1.541; C -2.398 -0.955 1.419; H 3.152 0.437 3.819; H 3.925 -0.325 2.425; H 3.619 1.402 2.412; H 3.384 1.382 0.193; H 2.670 0.352 -1.043; H 3.687 -0.357 0.205; H 1.078 -0.006 4.065; H -0.814 -0.596 4.869; H -2.261 -0.092 3.985; H -1.722 -1.760 3.899; H -3.128 -0.351 1.968; H -2.693 -0.949 0.373; H -2.490 -1.986 1.781; C 0.209 0.201 -1.945; C -1.144 0.233 -1.606; Si -2.073 1.860 -1.537; C -0.848 3.240 -1.207; C -3.384 1.884 -0.202; C -2.900 2.132 -3.201; H 0.673 -0.701 -2.336; H 0.755 1.118 -2.146; H -1.713 -0.686 -1.741; H -0.315 3.078 -0.266; H -1.372 4.196 -1.135; H -0.106 3.330 -2.003; H -2.933 1.796 0.788; H -4.107 1.075 -0.321; H -3.933 2.828 -0.242; H -3.616 1.336 -3.418; H -2.161 2.144 -4.005; H -3.439 3.082 -3.221"}}, {"species": "Cu(nacnac)", "name": "(N,N'-dimethyl-2,4-pentanediiminato)copper", "formula": "C7H13CuN2", "spin": "singlet", "spins_tried": ["singlet", "triplet"], "starts_relaxed": {"by the learned potential": 30, "by DFT, until clearly higher": 2}, "in_PBE0-D3(BJ)": {"bonds_to_the_centre": [{"ligand": "nacnac", "count": 1, "binds": "by 2 of its 2 possible donor atoms", "distances_Å": {"Cu–N": [1.844, 1.844]}, "sum_of_those_bonds'_orders": 0.78, "ligand's_intrinsic_charge_e": -0.63}], "angles_degrees": {"N–Cu–N": [121]}, "centre's_charge_e": {"intrinsic": 0.63, "Bader": 0.57}, "dipole_moment_D": 0.06, "highest_filled_level_eV": -5.25, "orbital_gap_eV": 4.65, "zero_point_energy_kJ_per_mol": 508.7, "entropy_at_298_K_J_per_mol_K": 439, "strongest_harmonic_infrared_bands_[cm⁻¹,km/mol]": [[1423, 343], [1466, 114], [1525, 462], [1578, 174], [3004, 186]], "atoms_Å": "Cu 0.000 0.000 0.000; C 2.322 -3.266 -0.296; C 1.649 -1.921 -0.370; N 0.532 -1.735 0.327; C 0.001 -2.812 1.128; C 2.284 -0.961 -1.193; C 2.008 0.382 -1.539; C 2.992 1.030 -2.477; N 0.975 1.101 -1.113; C 0.823 2.468 -1.553; H 3.222 -3.290 -0.906; H 2.598 -3.509 0.734; H 1.652 -4.058 -0.639; H -0.253 -3.693 0.528; H -0.909 -2.476 1.620; H 0.700 -3.136 1.908; H 3.182 -1.339 -1.662; H 3.786 0.341 -2.751; H 2.496 1.366 -3.391; H 3.444 1.914 -2.019; H 0.716 2.547 -2.641; H -0.072 2.892 -1.103; H 1.672 3.097 -1.261"}}, {"species": "SiMe3(vinyl)", "name": "vinyltrimethylsilane", "formula": "C5H12Si", "smiles": "C=C[Si](C)(C)C", "spin": "singlet"}], "run_times": ["search over shapes, conformers and spins, with the learned potential OrbMol-v2, 3 runs (18 to 41 atoms): 61 to 430 s each on 4 vCPUs (AMD EPYC, Intel Xeon).", "PBE0-D3(BJ) relaxations and vibrations, in the DFT code (41 atoms): 854 s on 16 vCPUs (AMD EPYC).", "single points in four functionals, with PBE0's charges and bond orders, in the DFT code (41 atoms): 316 s on 16 vCPUs (AMD EPYC).", "PBE0-D3(BJ) relaxations and vibrations, in the DFT code, 2 runs (18 to 23 atoms): 46 to 264 s each on 8 vCPUs (AMD EPYC).", "single points in four functionals, with PBE0's charges and bond orders, in the DFT code, 2 runs (18 to 23 atoms): 44 to 168 s each on 8 vCPUs (AMD EPYC).", "CCSD(T) in a triple-zeta basis, and MP2 in a quadruple-zeta one, in the DFT code, 2 runs (23 to 41 atoms): 33 to 201 s each on one H200.", "CCSD(T) in a triple-zeta basis, and MP2 in a quadruple-zeta one, in the DFT code (18 atoms): 98 s on 16 vCPUs (AMD EPYC).", "PBE0-D3(BJ) single points of the two unrelaxed fragments, in the DFT code (23 atoms): 28 s on 16 vCPUs (AMD EPYC)."]}